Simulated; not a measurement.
{"material": "Cmce Ga(001) on Cmcm ZrGe₂(010)", "family": "joints between two conductors", "design": {"substrate": "ZrGe2", "film": "Ga", "fit": 1}, "method": "One abrupt interface between two stoichiometric slabs in vacuum, at 0 K, with the film strained to the substrate. Indices are on the axes of each space group's standard setting. Each crystal was relaxed beforehand in r²SCAN+rVV10 in VASP. The learned potential PET-MAD ranked its faces and endings, and with D3 chose the arrangement, and but for magnetic metals and some other magnets set the film's thinning and inner displacements and each slab's far face, which DFT holds as they are. r²SCAN+rVV10 in our DFT code (PAW, 480 eV, dipole correction) relaxed up to 6 Å on each side of the interface, and the same atoms of each slab alone, for up to three pairs of endings. The values are those of the pair with the highest work of separation less the cost of its two cuts, which is the potential's less what the bare slabs gain in DFT.", "check_against_measurements": {"summary": "The works were compared with published values for 30 pairs. The 6 pairs of solid elements, whose values rest on estimated surface energies, were 0.27 J/m² off (root mean square), but the 24 of a metal on a carbide, nitride or boride, mostly measured as liquid drops and then raised by 28% (the median by which the solid metals' calculated surface energies exceed their liquids' measured surface tensions), were 1.3 J/m² too high on average, and their differences hardly beat predicting none (1.15 against 1.26 J/m²). The work functions of 41 faces, nearly all of elements, were 0.31 eV off, and 0.11 eV too low on average. Works between other compounds, and the distance, are unchecked. About a fifth of the library was added after this comparison: most of its magnets, ordered alloys and semimetals, every crystal of over 24 atoms, and those with Pr, Nd or a noble gas.", "properties": {"work of separation": {"bar": "missed, with an error in a change of 1.18 J/m², against a bar of 0.45 and 1.44 for predicting no change", "least_change_taken_as_resolved": "1.45 J/m²"}, "contact potential": {"bar": "missed, with an error in a change of 0.41 eV, against a bar of 0.30 and 0.82 for predicting no change", "least_change_taken_as_resolved": "0.45 eV"}}}, "warnings": ["Nothing tests how far the two crystals would react in time, or whether this interface could be grown. Other faces, endings or oxygen contents can give very different values."], "caution": "Some of these results are doubtful; see the notes after them.", "substrate": {"formula": "ZrGe2", "space_group": "Cmcm", "lattice_lengths_A": [3.81, 15.131, 3.762], "face": "(010)", "cells_in_the_ending": 1, "outer_planes_before_relaxing": "Zr, Ge at 0.7 Å, Ge at 2.5 Å", "on_the_relaxed_bare_face": "each element's outermost atom lies at a depth of 0.0 Å for Ge and 0.1 Å for Zr", "bare_work_function_eV": 3.67}, "film": {"formula": "Ga", "space_group": "Cmce", "lattice_lengths_A": [4.465, 7.564, 4.483], "face": "(001)", "cells_in_the_ending": 1, "outer_planes_before_relaxing": "Ga, Ga at 0.8 Å, Ga at 2.2 Å, Ga at 3.0 Å", "note": "The lattice lengths are the unstrained crystal's, and the bare levels the strained film's.", "bare_work_function_eV": 4.22}, "fit": "5 cells of Ga(001) on 6 of ZrGe₂(010), with [010] along [100], in 86.0 Å² and 132 atoms; the film is strained by +1.1% and +0.7% in the plane and −0.6% along its normal", "values": {"work_of_separation_J_per_m2": 2.24, "shortest_distance_across_A": 2.8, "contact_potential_eV": 0.55}, "standard_errors": {}, "definitions": {"work_of_separation_J_per_m2": "The energy to part the interface into two relaxed slabs, with the film still strained.", "shortest_distance_across_A": "The shortest distance between an atom of the substrate and one of the film.", "contact_potential_eV": "The film's work function less the substrate's, on the bare faces that join."}, "search": ["the learned potential PET-MAD, with D3's dispersion, relaxed 30 placings of 3 pairs of endings, and has a work of separation of 1.93 J/m² for this one", "ZrGe₂ ends, before relaxing and in one cell of its face, in Zr, Ge at 0.7 Å, Ge at 2.5 Å", "Ga ends, before relaxing and in one cell of its face, in Ga, Ga at 0.8 Å, Ga at 2.2 Å, Ga at 3.0 Å"], "other_endings": ["in the same DFT with ZrGe₂ ending in Ge, Zr at 0.7 Å, Ge₂ at 2.9 Å, which ranks 0.45 J/m² behind: contact potential −0.09 eV and work of separation 1.72 J/m², with a bare work function of 4.31 eV for ZrGe₂ and Ga–Ge nearest across (its joined cell's furthest atom, of Ga, moved 0.80 Å)", "in the same DFT with ZrGe₂ ending in Ge₂, Zr at 2.2 Å, Ge at 2.9 Å, which ranks 0.76 J/m² behind: contact potential −1.06 eV and work of separation 1.48 J/m², with a bare work function of 5.29 eV for ZrGe₂ and Ga–Ge nearest across (its joined cell's furthest atom, of Ga, moved 0.59 Å)"], "bonding": "shortest distance across 2.80 Å (Ga–Zr, the film's atom first); contacts within 1.17 times their covalent radii and 0.7 Å of both atoms' shortest: Ga–Zr 27.9 per nm² at 2.80–3.19 Å", "structure": {"cell_A": [[0.0, 7.62, 0.0], [-11.287, -3.81, 0.0], [0.0, 0.0, 40.32]], "symbols": "Ge Ge Zr Ge Ge Zr Ge Ge Zr Ge Ge Zr Ge Ge Zr Ge Ge Zr Ge Ge Zr Ge Ge Zr Ge Ge Zr Ge Ge Zr Ge Ge Zr Ge Ge Zr Ge Ge Zr Ge Ge Zr Ge Ge Zr Ge Ge Zr Ge Ge Zr Ge Ge Zr Ge Ge Zr Ge Ge Zr Ge Ge Zr Ge Ge Zr Ge Ge Zr Ge Ge Zr Ga Ga Ga Ga Ga Ga Ga Ga Ga Ga Ga Ga Ga Ga Ga Ga Ga Ga Ga Ga Ga Ga Ga Ga Ga Ga Ga Ga Ga Ga Ga Ga Ga Ga Ga Ga Ga Ga Ga Ga Ga Ga Ga Ga Ga Ga Ga Ga Ga Ga Ga Ga Ga Ga Ga Ga Ga Ga Ga Ga", "substrate_atoms": 72, "positions_from_the_learned_potential_A": [[-6.59, 1.9, 7.15], [-4.7, 0.0, 7.17], [-4.71, 1.9, 9.46], [-6.59, -0.01, 9.95], [-4.7, 0.0, 11.8], [-6.58, 1.9, 12.53], [-6.58, 3.81, 14.7], [-4.7, 1.9, 14.71], [-4.71, 0.0, 16.87], [-6.57, 1.92, 17.72], [-4.73, 1.9, 19.65], [-6.55, 3.84, 20.07], [-6.59, -1.91, 7.15], [-4.7, 3.81, 7.17], [-4.71, 5.71, 9.46], [-6.59, 3.8, 9.95], [-4.7, 3.81, 11.8], [-6.58, -1.9, 12.53], [-6.58, -0.0, 14.7], [-4.7, 5.72, 14.71], [-4.71, 3.82, 16.87], [-6.59, -1.91, 17.64], [-4.69, 5.72, 19.41], [-6.59, -0.01, 19.98], [-2.82, 1.9, 7.15], [-0.94, 0.0, 7.17], [-0.94, 1.9, 9.46], [-2.82, -0.01, 9.95], [-0.94, 0.0, 11.8], [-2.82, 1.9, 12.53], [-2.82, 3.81, 14.7], [-0.94, 1.9, 14.71], [-0.94, 0.01, 16.87], [-2.85, 1.9, 17.69], [-0.91, 1.88, 19.47], [-2.82, 3.76, 19.9], [-2.82, 5.71, 7.15], [-0.94, 3.81, 7.17], [-0.94, 5.71, 9.46], [-2.82, 3.8, 9.95], [-0.94, 3.81, 11.8], [-2.82, 5.72, 12.53], [-2.82, -0.0, 14.7], [-0.94, 5.72, 14.71], [-0.94, 3.8, 16.87], [-2.8, 5.72, 17.65], [-0.97, 5.71, 19.56], [-2.83, 0.03, 19.96], [-10.35, -1.91, 7.15], [-8.46, 3.81, 7.17], [-8.47, -1.91, 9.46], [-10.35, 3.8, 9.95], [-8.47, 3.81, 11.8], [-10.35, -1.9, 12.53], [-10.35, -0.0, 14.7], [-8.47, -1.9, 14.71], [-8.47, 3.8, 16.88], [-10.34, -1.9, 17.66], [-8.45, -1.91, 19.46], [-10.36, -0.0, 20.02], [-10.35, 1.9, 7.15], [-8.46, 0.0, 7.17], [-8.47, 1.9, 9.46], [-10.35, -0.01, 9.95], [-8.47, 0.0, 11.8], [-10.35, 1.9, 12.53], [-10.35, 3.81, 14.7], [-8.47, 1.9, 14.71], [-8.47, 0.02, 16.88], [-10.36, 1.91, 17.7], [-8.46, 1.9, 19.5], [-10.32, 3.79, 20.02], [-10.84, 0.45, 33.13], [-10.97, -2.08, 33.17], [-0.33, 5.96, 31.16], [-0.28, 0.77, 30.64], [-0.19, 4.42, 29.0], [-0.23, 2.05, 28.3], [-0.23, 5.86, 26.82], [-0.17, 0.6, 26.13], [-0.16, 4.48, 24.61], [-0.51, 2.01, 24.06], [-10.56, 1.92, 22.25], [-1.01, 0.04, 22.21], [-8.59, 4.26, 33.13], [-8.71, 1.73, 33.17], [-9.36, -1.66, 31.16], [-9.31, 0.77, 30.64], [-9.22, 4.42, 29.0], [-9.26, 2.05, 28.3], [-9.26, -1.76, 26.82], [-9.21, 0.6, 26.15], [-9.19, -3.0, 24.52], [-8.81, 1.98, 24.09], [-10.17, -1.93, 22.18], [-8.47, 0.04, 22.19], [-6.33, 0.45, 33.13], [-6.46, -2.08, 33.17], [-7.1, 2.15, 31.16], [-7.05, 4.58, 30.64], [-6.96, 0.61, 29.0], [-7.0, -1.76, 28.3], [-7.0, 2.05, 26.82], [-7.02, 4.43, 26.05], [-6.9, -0.04, 24.5], [-6.62, -1.88, 22.53], [-6.62, 1.88, 22.23], [-8.4, 3.8, 22.21], [-4.07, 4.26, 33.13], [-4.2, 1.73, 33.17], [-4.84, 5.96, 31.16], [-4.79, 0.77, 30.64], [-4.71, 4.42, 29.0], [-4.74, 2.05, 28.3], [-4.74, 5.86, 26.82], [-4.89, 0.6, 26.13], [-4.92, 4.46, 24.56], [-4.79, 2.02, 23.98], [-4.19, 4.72, 22.11], [-4.66, -0.05, 22.22], [-1.81, 0.45, 33.13], [-1.94, 5.54, 33.17], [-2.59, 2.15, 31.16], [-2.53, 4.58, 30.64], [-2.45, 0.61, 29.0], [-2.49, 5.86, 28.3], [-2.48, 2.05, 26.82], [-2.56, 4.44, 26.06], [-2.63, 0.53, 24.65], [-2.44, 5.81, 23.75], [-2.84, 1.92, 22.21], [-1.12, 3.91, 22.19]], "relaxed_positions_A": [[-6.59, 1.9, 7.15], [-4.7, 0.0, 7.17], [-4.71, 1.9, 9.46], [-6.59, -0.01, 9.95], [-4.7, 0.0, 11.8], [-6.58, 1.9, 12.53], [-6.58, 3.81, 14.7], [-4.7, 1.9, 14.71], [-4.7, 0.0, 16.9], [-6.57, 1.9, 17.67], [-4.7, 1.9, 19.48], [-6.58, 3.82, 20.05], [-6.59, -1.91, 7.15], [-4.7, 3.81, 7.17], [-4.71, 5.71, 9.46], [-6.59, 3.8, 9.95], [-4.7, 3.81, 11.8], [-6.58, -1.9, 12.53], [-6.58, 0.0, 14.7], [-4.7, 5.72, 14.71], [-4.7, 3.81, 16.89], [-6.58, -1.9, 17.64], [-4.69, 5.71, 19.43], [-6.58, -0.01, 20.03], [-2.82, 1.9, 7.15], [-0.94, 0.0, 7.17], [-0.94, 1.9, 9.46], [-2.82, -0.01, 9.95], [-0.94, 0.0, 11.8], [-2.82, 1.9, 12.53], [-2.82, 3.81, 14.7], [-0.94, 1.9, 14.71], [-0.94, -0.0, 16.89], [-2.83, 1.9, 17.67], [-0.94, 1.9, 19.44], [-2.81, 3.81, 20.05], [-2.82, 5.71, 7.15], [-0.94, 3.81, 7.17], [-0.94, 5.71, 9.46], [-2.82, 3.8, 9.95], [-0.94, 3.81, 11.8], [-2.82, 5.72, 12.53], [-2.82, 0.0, 14.7], [-0.94, 5.72, 14.71], [-0.94, 3.81, 16.9], [-2.82, 5.71, 17.64], [-0.94, 5.71, 19.44], [-2.82, -0.01, 20.03], [-10.35, -1.91, 7.15], [-8.46, 3.81, 7.17], [-8.47, -1.91, 9.46], [-10.35, 3.8, 9.95], [-8.47, 3.81, 11.8], [-10.35, -1.9, 12.53], [-10.35, 0.0, 14.7], [-8.47, -1.9, 14.71], [-8.46, 3.81, 16.9], [-10.35, -1.91, 17.63], [-8.45, -1.91, 19.42], [-10.33, -0.01, 20.01], [-10.35, 1.9, 7.15], [-8.46, 0.0, 7.17], [-8.47, 1.9, 9.46], [-10.35, -0.01, 9.95], [-8.47, 0.0, 11.8], [-10.35, 1.9, 12.53], [-10.35, 3.81, 14.7], [-8.47, 1.9, 14.71], [-8.46, -0.0, 16.89], [-10.34, 1.9, 17.65], [-8.46, 1.9, 19.47], [-10.34, 3.8, 20.01], [-10.86, 0.6, 33.05], [-10.99, -1.92, 33.09], [-0.35, 6.11, 31.08], [-0.29, 0.92, 30.55], [-0.21, 4.57, 28.92], [-0.25, 2.2, 28.22], [-0.24, 6.01, 26.74], [-0.25, 0.76, 26.07], [-0.38, 4.98, 24.39], [-0.74, 2.16, 24.06], [-10.39, 1.9, 22.2], [-0.92, -0.0, 22.23], [-8.6, 4.41, 33.05], [-8.73, 1.89, 33.09], [-9.38, -1.51, 31.08], [-9.32, 0.92, 30.55], [-9.24, 4.57, 28.92], [-9.28, 2.2, 28.22], [-9.27, -1.61, 26.74], [-9.33, 0.77, 26.05], [-9.36, -2.86, 24.48], [-8.58, 2.1, 24.08], [-10.26, -1.92, 22.2], [-8.46, -0.01, 22.25], [-6.35, 0.6, 33.05], [-6.47, -1.92, 33.09], [-7.12, 2.3, 31.08], [-7.07, 4.73, 30.55], [-6.98, 0.76, 28.92], [-7.02, -1.61, 28.22], [-7.02, 2.2, 26.74], [-7.06, 4.6, 25.88], [-6.94, -0.08, 24.62], [-6.57, -1.87, 22.38], [-6.6, 1.89, 22.23], [-8.45, 3.86, 22.18], [-4.09, 4.41, 33.05], [-4.22, 1.89, 33.09], [-4.86, 6.11, 31.08], [-4.81, 0.92, 30.55], [-4.72, 4.57, 28.92], [-4.76, 2.2, 28.22], [-4.76, 6.01, 26.74], [-4.84, 0.76, 26.11], [-4.89, 4.81, 24.45], [-4.72, 2.06, 24.02], [-4.69, 3.82, 22.13], [-4.69, -0.03, 22.25], [-1.83, 0.6, 33.05], [-1.96, 5.7, 33.09], [-2.6, 2.3, 31.08], [-2.55, 4.73, 30.55], [-2.47, 0.76, 28.92], [-2.5, 6.01, 28.22], [-2.5, 2.2, 26.74], [-2.58, 4.59, 25.81], [-2.62, 0.17, 24.58], [-2.82, 5.76, 22.58], [-2.78, 1.89, 22.23], [-0.94, 3.83, 22.14]], "largest_force_eV_per_A": 0.033}, "notes_on_the_results": {"warnings": ["The joined cell has rearranged, moving an atom of Ga in Ga by 2.2 Å, and another search could end elsewhere."]}, "run_times": ["structure search with the learned potential PET-MAD and D3 (132 atoms): 147 s on 16 vCPUs (AMD EPYC).", "r²SCAN+rVV10 relaxation of a slab in our DFT code, 7 runs (60 to 132 atoms): 58 to 322 s each on 16 vCPUs (Intel Xeon).", "r²SCAN+rVV10 single point of a slab in our DFT code, 3 runs (132 atoms): 228 to 290 s each on 60 vCPUs (Intel Xeon).", "r²SCAN+rVV10 single point of a slab in our DFT code, 4 runs (60 to 72 atoms): 119 to 306 s each on 16 vCPUs (Intel Xeon)."]}